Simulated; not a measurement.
{"formula": "C13H19N3S2", "space_group": "P-1", "property": "Bader charges", "method": {"name": "r²SCAN+rVV10, with Bader's analysis of the density", "program": "our DFT code", "known_error": "In our tests on over 100 crystals, our DFT code's and VASP's mean charges of an element differed by 0.01 e in the median, and by about 0.3 e at most, in perchlorates, where our DFT code's match a calculation with all the electrons."}, "notes": ["Sites are numbered by element in the order of the structure's list, and are given only where an element's atoms differ by 0.05 e or more.", "A Bader charge is not an oxidation state: in a salt it's usually smaller, and in an alloy it also counts how the atoms share the space.", "Our own script averages the atoms' charges, and gives any maximum of the density on a bond between two like atoms of a non-metal or metalloid to those atoms.", "The remaining notes are on the crystal's structure and ground state.", "In a crystal of molecules, the gap in r²SCAN+rVV10 was typically 35 to 45% narrower than by G₀W₀ in our tests."], "values": {"mean_charges_e": {"C": 0.13, "H": 0.06, "N": -0.98, "S": 0.09}, "charges_of_unlike_sites_e": {"C1": -0.04, "C2": -0.03, "C3": 0.62, "C4": -0.03, "C5": 0.0, "C6": 0.37, "C7": 0.49, "C8": -0.15, "C9": 0.1, "C10": -0.04, "C11": -0.02, "C12": -0.02, "C13": 0.37, "H1": 0.47, "H2": 0.03, "H3": 0.05, "H4": 0.01, "H5": 0.01, "H6": 0.06, "H7": 0.05, "H8": 0.06, "H9": 0.04, "H10": 0.02, "H11": 0.08, "H12": 0.07, "H13": 0.01, "H14": 0.03, "H15": 0.06, "H16": 0.03, "H17": 0.04, "H18": 0.01, "H19": 0.04, "N1": -0.8, "N2": -0.9, "N3": -1.26, "S1": -0.02, "S2": 0.19}, "mean_basin_volumes_Å3": {"C": 9.9, "H": 6.5, "N": 12.7, "S": 28.6}}, "structure": {"cell": {"a": 6.749, "b": 8.091, "c": 13.707, "alpha": 89.09, "beta": 84.86, "gamma": 70.16}, "sites": [["C", "2i", 0.0039, 0.2445, 0.086], ["C", "2i", 0.0646, 0.2615, 0.9889], ["C", "2i", 0.0951, 0.1851, 0.2588], ["C", "2i", 0.1382, 0.1741, 0.7399], ["C", "2i", 0.1499, 0.2075, 0.1573], ["C", "2i", 0.184, 0.3234, 0.7886], ["C", "2i", 0.2771, 0.2437, 0.957], ["C", "2i", 0.2646, 0.3679, 0.4689], ["C", "2i", 0.3036, 0.7896, 0.5566], ["C", "2i", 0.3612, 0.1857, 0.1255], ["C", "2i", 0.4239, 0.2037, 0.0289], ["C", "2i", 0.4191, 0.5705, 0.1548], ["C", "2i", 0.4484, 0.7457, 0.1713], ["H", "2i", -0.0159, 0.9133, 0.578], ["H", "2i", 0.04, 0.42, 0.8231], ["H", "2i", 0.0523, 0.7124, 0.0636], ["H", "2i", 0.0209, 0.2242, 0.6868], ["H", "2i", 0.0778, 0.0981, 0.794], ["H", "2i", 0.1593, 0.742, 0.8917], ["H", "2i", 0.1276, 0.443, 0.4309], ["H", "2i", 0.2268, 0.1354, 0.3048], ["H", "2i", 0.2496, 0.3948, 0.7337], ["H", "2i", 0.2821, 0.0846, 0.7009], ["H", "2i", 0.253, 0.2414, 0.4915], ["H", "2i", 0.2774, 0.4422, 0.5322], ["H", "2i", 0.2676, 0.5695, 0.1895], ["H", "2i", 0.3343, 0.8524, 0.1349], ["H", "2i", 0.4777, 0.1551, 0.1789], ["H", "2i", 0.4574, 0.5354, 0.8131], ["H", "2i", 0.4222, 0.7796, 0.2493], ["H", "2i", 0.4262, 0.5408, 0.077], ["H", "2i", 0.4115, 0.8143, 0.9916], ["N", "2i", 0.098, 0.7819, 0.7037], ["N", "2i", 0.1151, 0.8274, 0.6078], ["N", "2i", 0.3375, 0.2613, 0.8611], ["S", "2i", 0.3264, 0.8581, 0.4415], ["S", "2i", 0.4859, 0.3382, 0.3795]], "relaxed_in": "r²SCAN+rVV10", "starting_structure": "a measured one from the Crystallography Open Database"}, "ground_state": {"method": "r²SCAN+rVV10", "program": "our DFT code", "energy_above_hull_meV_per_atom": 178, "magnetic_order": "none"}, "notes_on_the_results": {"notes": ["The remaining notes are on the crystal's structure and ground state.", "Its volume ends 7% smaller than in the measured structure from which it began. The calculation leaves out thermal and zero-point expansion."]}, "run_times": {"this_property": ["Our DFT code, r²SCAN+rVV10 single point with Bader charges (74 atoms, 72 k-points): 81 s on 16 vCPUs (Intel Xeon)."]}}